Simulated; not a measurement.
{"formula": "C4H9NO", "space_group": "P2_1/c", "property": "refractive index and optical absorption", "method": {"name": "r²SCAN+rVV10 by independent particles, moved to HSE06's gap, without excitons, local fields, phonons or spin–orbit coupling", "program": "dft", "known_error": "In our tests on three crystals of molecules or rare-gas atoms the refractive index was 6 to 9% too high, partly because their relaxed cells are denser than the measured ones."}, "notes": ["Local fields, which are strong in a molecule or a molecular ion, would lower the index most along its bonds, and can halve the birefringence, though they hardly changed a carbonate's.", "The onsets rest on HSE06's gap, which is too narrow in such crystals, and leave out excitons, which lower a real edge and so take back much of that error, or reverse it. In our two tests, that gap lay 0.3 and 0.4 eV above the measured edge of absorption.", "Coordinates of k are in the reciprocal axes of the conventional cell.", "The remaining notes are on the crystal's structure and ground state.", "In a crystal of molecules, the gap in r²SCAN+rVV10 was typically 35 to 45% narrower than by G₀W₀ in our tests."], "structure": {"cell": {"a": 9.258, "b": 5.886, "c": 9.644, "beta": 115.22}, "sites": [["C", "4e", 0.0937, 0.1886, 0.3952], ["C", "4e", 0.2199, 0.1415, 0.9011], ["C", "4e", 0.2227, 0.5677, 0.4953], ["C", "4e", 0.3415, 0.7454, 0.498], ["H", "4e", -0.0263, 0.2383, 0.8424], ["H", "4e", 0.0948, 0.0387, 0.3292], ["H", "4e", 0.1153, 0.1318, 0.5104], ["H", "4e", 0.1049, 0.6497, 0.4454], ["H", "4e", 0.1983, 0.0882, 0.7852], ["H", "4e", 0.2452, 0.5207, 0.6126], ["H", "4e", 0.3375, 0.2218, 0.9504], ["H", "4e", 0.3917, 0.6641, 0.2191], ["H", "4e", 0.4921, 0.5103, 0.1284], ["O", "4e", 0.3662, 0.7176, 0.8826], ["N", "4e", 0.4156, 0.6364, 0.1268]], "relaxed_in": "r²SCAN+rVV10", "starting_structure": "a measured one from the Crystallography Open Database"}, "values": {"refractive_index_at_long_wavelengths": 1.57, "electronic_permittivity": 2.45, "refractive_index_at_589_nm": 1.58, "refractive_index_at_589_nm_by_polarisation": {"nearly perpendicular to the bc plane": 1.54, "along b": 1.55, "at 3° from c": 1.65}, "birefringence_at_long_wavelengths": 0.103, "birefringence_at_589_nm": 0.11, "abbe_number": 62, "onset_of_direct_absorption_at_1_per_μm_eV": 6.72, "onset_above_band_gap_eV": 0.09, "onset_of_direct_absorption_at_10_per_μm_eV": 7.15, "direct_absorption_at_589_nm_per_μm": 0, "efficiency_of_an_ideal_solar_cell_0.5_μm_thick_by_direct_absorption_percent": 0.0}, "ground_state": {"method": "r²SCAN+rVV10", "program": "dft", "energy_above_hull_meV_per_atom": 53, "magnetic_order": "none"}, "notes_on_the_results": {"notes": ["Every transition is moved up by 1.31 eV, which makes the least direct gap 6.70 eV, as in HSE06. The band gap in HSE06 is 6.62 eV, and without phonons nothing is absorbed between the two.", "The transition across r²SCAN+rVV10's least direct gap, at the zone-boundary point k = (0.5, 0, 0), is forbidden or nearly so: its Kane energy 2|p|²/m is under 0.01 eV. The first transition at that point whose mean Kane energy is 1 eV or more lies 0.42 eV higher.", "Some polarisation reaches 1 per μm at 6.70 eV, and at 7.16 eV all of them do, a spread of 0.46 eV. The first polarisation lies at 3° from c and the last along b, 90° apart.", "Up to 14 eV, the mean ε₂, smoothed by 0.1 eV, has peaks of 3.0 at 7.7 eV and 2.0 at 10.4 eV.", "The remaining notes are on the crystal's structure and ground state.", "Its volume ends 9% smaller than in the measured structure from which it began. The calculation leaves out thermal and zero-point expansion."]}, "run_times": {"this_property": ["HSE06 single point with band energies (60 atoms, 12 k-points, bands at 4 k-points): 15 s on 16 vCPUs (AMD EPYC).", "r²SCAN+rVV10 single point with independent-particle optics (60 atoms, 45 k-points, 200 bands, k·p interpolation between the k-points): 32 s on 16 vCPUs (AMD EPYC).", "r²SCAN+rVV10 single point with independent-particle optics (60 atoms, 45 k-points, 1 k-point for the optics, 90 empty bands): 19 s on 16 vCPUs (AMD EPYC).", "Together these used 18 vCPU-minutes."]}}